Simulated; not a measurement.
{"formula": "Au4GaBi5", "space_group": "C2/m", "property": "plasma frequency and Fermi velocity", "method": {"name": "r²SCAN+rVV10", "program": "The DFT code and BoltzTraP2 26.3.1", "known_error": "In our tests on 28 metals, its plasma frequencies missed the measured ones by 13% in the median and were mostly too high, most of all in the magnets Fe and FeSn, at 1.7 and 2.6 times the measured."}, "notes": ["BoltzTraP2 interpolated the bands from 1662 irreducible k-points. The sums over the Fermi surface are at 300 K, without spin–orbit coupling. The plasma frequency is Drude's, unscreened. All electrons are taken to have one mean free path λ, which isn't calculated. Correlations that make electrons heavier are left out."], "structure": {"cell": {"a": 16.552, "b": 4.23, "c": 7.241, "beta": 88.25}, "sites": [["Au", "4i", 0.1545, 0, 0.8849], ["Au", "4i", 0.4844, 0, 0.2093], ["Ga", "2a", 0, 0, 0], ["Bi", "2c", 0, 0, 0.5], ["Bi", "4i", 0.3274, 0, 0.3901], ["Bi", "4i", 0.3368, 0, 0.8473]], "relaxed_in": "r²SCAN+rVV10", "starting_structure": "a calculated one from the Alexandria database"}, "values": {"plasma_frequency_eV": 4.74, "rms_fermi_velocity_1e5_m_per_s": 7.17, "resistivity_times_mean_free_path_1e-16_ohm_m2": 17.1, "lowest_plasma_frequency_eV": 4.13, "highest_plasma_frequency_eV": 5.18, "resistivity_times_mean_free_path_along_best_axis_1e-16_ohm_m2": 15.1, "resistivity_times_mean_free_path_along_worst_axis_1e-16_ohm_m2": 21.8}, "ground_state": {"method": "r²SCAN+rVV10", "program": "dft", "energy_above_hull_meV_per_atom": 89, "magnetic_order": "none"}, "notes_on_the_results": {"notes": ["The plasma frequency is 5.18 eV along b, 4.86 along c and 4.13 along a, with a root mean square of 4.74. On their own k-mesh, these sums have 0.42 states per eV and atom at the Fermi level.", "The resistivity times λ is 15.1 × 10⁻¹⁶ Ω m² along b, 15.7 along c and 21.8 normal to the bc plane, with a harmonic mean of 17.1."]}, "run_times": {"this_property": ["r²SCAN+rVV10 single point with band energies, 8 runs (10 atoms, 200 k-points): from 25 s (bands at 320 k-points) to 48 s (bands at 831 k-points) on 16 vCPUs (Intel Xeon), summing to 4.5 min.", "BoltzTraP2, band interpolation and Boltzmann transport, 4 runs (10 atoms): from 5 s (7 bands, 104 irreducible k-points) to 16 s (8 bands, 1,662 irreducible k-points) on 4 vCPUs (AMD EPYC), summing to 35 s.", "Together these used 75 vCPU-minutes."]}}